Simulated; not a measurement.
{"formula": "Cu3MoO3F3", "space_group": "R3", "property": "effective masses", "method": {"name": "r²SCAN without spin–orbit coupling or phonons, as the bare bands' conductivity masses, averaged over each edge's carriers at 300 K", "program": "Our DFT code and BoltzTraP2 26.3.1"}, "notes": ["A carrier's mass is the harmonic mean over directions.", "The distance to the next band is the least at one k-point, among the states within 0.1 eV of the edge.", "Coordinates of k are in the reciprocal axes of the conventional cell.", "The remaining notes are on the crystal's structure and ground state.", "r²SCAN binds monovalent Cu in oxides too weakly against divalent Cu and the metal, by about 0.1 eV for each Cu atom in our test against measurement. So it makes Cu₂O unstable against CuO and Cu, though the real one is stable.", "r²SCAN puts Cu's and Ag's filled d levels too high, so such a compound's gap is typically 0.8 to 1.5 eV too narrow, and can close."], "caution": "Some of these results are doubtful; see the notes after them.", "structure": {"cell": {"a": 5.451, "c": 13.937}, "sites": [["Cu", "3a", 0, 0, 0], ["Cu", "3a", 0, 0, 0.1985], ["Cu", "3a", 0, 0, 0.5399], ["Mo", "3a", 0, 0, 0.7918], ["O", "9b", 0.0012, 0.2963, 0.8528], ["F", "9b", 0.0564, 0.6672, 0.358]], "relaxed_in": "r²SCAN", "starting_structure": "a calculated one from the Open Quantum Materials Database"}, "values": {"electron_mass_mₑ": 1.4, "electron_masses_by_direction_mₑ": {"in the ab plane": 1.0, "along c": 3.9}, "electron_density_of_states_mass_mₑ": 1.4, "effective_density_of_conduction_states_at_300_K_per_cm3": 4.3e+19, "conduction_bottom_at": "zone-boundary point k = (0, 0, 1.5)", "distance_to_the_next_conduction_band_eV": 0.39, "hole_mass_mₑ": 20, "hole_masses_by_direction_mₑ": {"in the ab plane": 21, "along c": 20}, "hole_density_of_states_mass_mₑ": 21, "effective_density_of_valence_states_at_300_K_per_cm3": 2.4e+21, "valence_top_at": "near k = (0, 0, 0.7)", "distance_to_the_next_valence_band_eV": 0.0}, "ground_state": {"method": "r²SCAN", "program": "our DFT code", "energy_above_hull_meV_per_atom": 93, "magnetic_order": "none"}, "repeats": [{"of": "a calculation of effective masses", "report": ["Carrier masses, on the structure that our DFT code relaxed, by BoltzTraP2 on VASP's bands in r²SCAN without spin–orbit coupling, whose gap is 0.80 eV. They are averaged over the carriers in all of a band edge's valleys at 300 K, with one relaxation time. Below, k is in the reciprocal axes of the conventional cell.", "Electrons, whose edge lies at the zone-boundary point k = (0, 0, 1.5): 1.02 mₑ in the ab plane and 3.89 along c, with a harmonic mean of 1.35. Their density-of-states mass, with all bands and valleys, is 1.45 mₑ. At the edge's own wavevector, the next band lies 0.57 eV higher. Among the states within 0.1 eV of the edge, that vertical distance falls to about 0.39 eV.", "Holes, whose edge lies at a point near k = (0, 0, 0.7): 21.4 mₑ in the ab plane and 19.8 along c, with a harmonic mean of 20.8. Their density-of-states mass, with all bands and valleys, is 20.9 mₑ. At the edge's own wavevector, the next band lies 0.08 eV lower. Among the states within 0.1 eV of the edge, that vertical distance falls to zero.", "Each run chooses its own uniform k-mesh, which here has 432 points, so part of any difference from another run may be the mesh's."], "run_times": {"this_calculation": ["BoltzTraP2, band interpolation and Boltzmann transport (10 atoms, 7 bands, 441 irreducible k-points): 10 s on 4 vCPUs (AMD EPYC)."]}}], "notes_on_the_results": {"notes": ["The gap of these bands, 0.81 eV, is well under HSE06's with spin–orbit coupling, 1.80, so their edges may be other states than the real ones, or have other shapes.", "The remaining notes are on the crystal's structure and ground state.", "The crystal's relaxation moved far from the starting structure."], "on_the_method": {"known_error": "We have no test on bands as narrow as its holes', whose masses depend strongly on the functional, and whose real carriers often hop as small polarons."}}, "run_times": {"this_property": ["Our DFT code, r²SCAN single point with band energies, 3 runs (10 atoms, 6×6×6 k-mesh): from 11 s (bands at 1 k-point) to 27 s (bands at 119 k-points) on 4 vCPUs (AMD EPYC), summing to 63 s.", "Our DFT code, r²SCAN single point with band energies, 3 runs (10 atoms, 6×6×6 k-mesh): from 13 s (bands at 282 k-points) to 15 s (bands at 320 k-points) on 16 vCPUs (AMD EPYC), summing to 41 s.", "BoltzTraP2, band interpolation and Boltzmann transport (10 atoms, 7 bands, 443 irreducible k-points): 12 s on 4 vCPUs (AMD EPYC).", "Together these used 16 vCPU-minutes."]}}